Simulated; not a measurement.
{"what": "The passage of one Fe atom through graphene with a single C vacancy whose 3 rim atoms are replaced by N.", "series": ["Metals through graphene with a single C vacancy whose 3 rim atoms are replaced by N (the metal changes)", "Fe through openings in graphene (the opening changes)"], "method": "Plane-wave PAW DFT in our DFT code, with a smooth cutoff about 510 eV, Gaussian smearing of 0.05 eV, a dipole correction and a search for lower electronic states at each minimum and top. Structures, and every value that names no other method, are from r²SCAN+rVV10 on a shifted 2×2 k-mesh, at its own lattice constant. The values of HSE06+rVV10, rev-vdW-DF2, RPBE are single points at those structures, and not their own minima or saddles. HSE06's rVV10 has our DFT code's own fitted damping. RPBE has no dispersion. Each value under energies includes the change that r²SCAN+rVV10 gave on a shifted 4×4 k-mesh. The periodic cell is neutral, with one guest, and the sheet free-standing, with no substrate, metal film or field. Energies are static, with no zero-point or thermal terms, and with collinear spin and no spin–orbit coupling.", "search": "The learned potential PET-MAD-S 1.6 proposed the structures: it dropped the atom on up to ten spots of each face (or of one, where they're alike) and put it at 16 random places in the sheet, all within 2.3 Å of the defect's middle, and relaxed 1 way through, of which 1 had its minima relaxed in DFT. The minima and tops given here were then relaxed in r²SCAN+rVV10, with every atom free and the cell fixed, the tops by a climbing elastic band. The atom was also dropped into the widest channel in r²SCAN+rVV10 itself. The path is the lowest over all those hops, which may be joined through copies by symmetry. Hops that looked far lower than the highest weren't climbed. No path was tried on which the atom stays behind in place of one of the sheet's, so a lower route may exist.", "lab_check": "The barriers are unchecked, as we found no measured one for a metal's passage through a known opening. Against related measurements, mostly on supported sheets or bulk crystals, r²SCAN+rVV10 missed two of our marks. Taking a top under the free atom's energy plus 0.3 eV as passable, it gave 4 of 5 reported outcomes (3 of them inferred with DFT's help), but not the only one that was blocked, Au at bilayer silica. For K on graphene it gave a binding 46% (0.46 eV) stronger, and a height just over 7% lower, than those on graphite, against marks of 25% and 7%. It met our marks on 6 bond lengths in graphene's holes (1.2% off on average; 4 are EXAFS fits of N-doped carbon powders) and on adatoms' sites and magnetism (5 of 6 right, but not Co's site).", "known_errors": "The search can miss a lower path or minimum. A second one, with other random starts and twice the effort, moved 5 of 58 random cases' barriers by over 0.1 eV: one down by 0.4 eV (53%), and four up by 8 to 14%. Another learned potential led DFT to a barrier over 0.1 eV lower in 2 of 27 (by 4 to 5%), and to such a deeper minimum in 1 of 28 (by 7% of its binding). Cells about twice as large moved 10 barriers by 0.05 eV on average (1.5% of their mean, but 45% of the smallest), and their binding energies by up to 7%, though the cases that depend most on the k-mesh weren't among them. In 4 cases VASP, on the same structures, differed by up to 0.02 eV in the barrier (at most 8%) and up to 0.13 eV in the binding energy (29% of that one).", "definitions": "A minimum counts if the guest has pulled none of the sheet's atoms from its place and lies within 3.1 Å of the defect's axis, or else only where no other was found. A landing is the lowest such one that an atom dropped from that side relaxed into, which can lie within the sheet, or at which the proposed paths stopped at over 0.5 Å from the middle on that side, if the way from there has the same top. A barrier is the path's top over that landing, so it leaves out the energy to get away again afterwards. The binding energy is the free atom's and the empty sheet's, less that of the deepest minimum that counts, which needn't lie on the path. A height is over the sheet's middle plane, as that lies about the atom. The solid metal is bcc Fe.", "empty_sheet": {"cell": "N3C68", "unstrained_lattice_constant_A": 2.455, "faces_are_alike": true, "widest_straight_channel_radius_to_the_nuclei_A": 1.5, "buckling_A": 0.37, "cell_moment_muB": {"r²SCAN+rVV10": 1.0, "HSE06+rVV10": 1.0, "rev-vdW-DF2": 0.68, "RPBE": 0.87}, "work_function_of_the_upper_face_eV": 4.62, "about": "This is the lowest form that was found from starts near the plain cut. One whose atoms have hopped to other sites could be lower.", "largest_move_as_the_opening_relaxed_A": 0.21}, "free_atom_moment_muB": {"r²SCAN+rVV10": 4.0, "HSE06+rVV10": 4.0, "rev-vdW-DF2": 4.0, "RPBE": 4.0}, "outcome": "In r²SCAN+rVV10 the opening holds the atom 3.9 eV more tightly than the perfect sheet does, so getting away costs more than passing.", "energies": {"barrier_from_above_eV": {"r²SCAN+rVV10": 1.61, "HSE06+rVV10": 1.77, "rev-vdW-DF2": 1.63, "RPBE": 1.77}, "binding_energy_eV": {"r²SCAN+rVV10": 4.56, "HSE06+rVV10": 3.95, "rev-vdW-DF2": 4.63, "RPBE": 3.79}, "top_over_the_free_atom_eV": {"r²SCAN+rVV10": -2.95, "HSE06+rVV10": -2.19, "rev-vdW-DF2": -2.99, "RPBE": -2.02}, "deepest_minimum_over_the_solid_metal_eV": {"r²SCAN+rVV10": 0.33}, "top_over_the_solid_metal_eV": {"r²SCAN+rVV10": 1.94}, "deepest_minimum_over_an_adatom_on_the_perfect_sheet_eV": {"r²SCAN+rVV10": -3.9, "HSE06+rVV10": -3.82, "rev-vdW-DF2": -4.08, "RPBE": -3.82}, "top_over_an_adatom_on_the_perfect_sheet_eV": {"r²SCAN+rVV10": -2.29, "HSE06+rVV10": -2.05, "rev-vdW-DF2": -2.45, "RPBE": -2.04}}, "agreement": {"barrier_from_above": "The 4 functionals span 0.16 eV (10% of r²SCAN+rVV10's value), and agree on the sign.", "binding_energy": "The 4 functionals span 0.84 eV (18% of r²SCAN+rVV10's value), and agree on the sign.", "top_over_the_free_atom": "The 4 functionals span 0.97 eV (33% of r²SCAN+rVV10's value), and agree on the sign."}, "rates": {"about": "log₁₀ of the passages a second of an atom at the upper landing, by Arrhenius's law with an assumed, and not calculated, attempt frequency of 10¹³ per second. It leaves out getting away on the far side, and the atom's leaving by easier ways.", "at_100_C": {"r²SCAN+rVV10": -8.7, "HSE06+rVV10": -10.9, "rev-vdW-DF2": -9.0, "RPBE": -10.9, "spread_in_decades": 2.2}, "at_400_C": {"r²SCAN+rVV10": 0.9, "HSE06+rVV10": -0.3, "rev-vdW-DF2": 0.8, "RPBE": -0.3, "spread_in_decades": 1.2}}, "landing_from_above": {"height_A": 1.18, "nearest_neighbours_A": {"N": [1.86, 1.86, 1.86]}, "guest_hirshfeld_moment_muB": 3.29, "guest_bader_charge_e": 1.11, "largest_move_of_a_sheet_atom_A": 0.73, "cell_moment_muB": {"r²SCAN+rVV10": 3.0, "HSE06+rVV10": 4.0, "rev-vdW-DF2": 3.0, "RPBE": 3.0}, "about_the_moments": "On so coarse a k-mesh a hybrid can give a sheet with little or no gap a false moment.", "work_function_of_the_upper_face_eV": 3.68}, "top_of_the_path": {"height_A": 0.0, "nearest_neighbours_A": {"N": [1.75, 1.75, 1.76]}, "guest_hirshfeld_moment_muB": 2.97, "guest_bader_charge_e": 1.18, "largest_move_of_a_sheet_atom_A": 0.55, "cell_moment_muB": {"r²SCAN+rVV10": 3.0, "HSE06+rVV10": 3.0, "rev-vdW-DF2": 3.0, "RPBE": 3.0}, "work_function_of_the_upper_face_eV": 4.09, "energy_of_bending_the_sheet_alone_eV": 1.74}, "path": {"about": "From above to below, in r²SCAN+rVV10, without the finer mesh. Energies count from the landing from above, and the images' include the smearing's entropy.", "steps": [{"minimum_eV": 0.0, "height_A": 1.18, "nearest_neighbours_A": {"N": [1.86, 1.86, 1.86]}}, {"hop": "climbed", "top_eV": 1.61, "images_height_A": [1.18, 1.09, 0.0, -0.91, -1.15, -1.18], "images_eV": [0.0, 0.35, 1.61, 0.66, 0.13, 0.0], "images_cell_moment_muB": [3.0, 3.0, 3.0, 3.0, 3.0, 3.0]}, {"minimum_eV": 0.0, "height_A": -1.18, "nearest_neighbours_A": {"N": [1.86, 1.86, 1.86]}}], "crosses_this_far_from_the_axis_A": 0.1}, "structures": {"about": "Cartesian positions in Å, from r²SCAN+rVV10, of the guest and of 24 of the sheet's atoms about its way.", "cell": [[14.728, 0.0, 0.0], [-7.364, 12.755, 0.0], [0.0, 0.0, 14.0]], "empty": ["N 1.30 -0.75 -0.04", "C -1.17 2.14 -0.05", "N -0.01 1.50 -0.17", "C -1.22 3.56 -0.01", "C 1.27 -2.08 0.02", "C 2.47 -2.84 0.02", "C 2.44 -0.06 -0.05", "C 3.70 -0.72 -0.03", "C 1.16 2.13 -0.10", "C 2.41 1.39 -0.09", "C 0.00 4.27 -0.02", "C 1.22 3.56 -0.03", "C 3.70 -2.13 0.00", "C 3.64 2.10 -0.06", "C -3.69 -0.72 0.01", "C -3.69 -2.13 0.02", "C -2.47 -2.83 0.03", "C -2.44 -0.05 0.07", "N -1.30 -0.74 0.20", "C -3.65 2.10 0.01", "C -2.41 1.39 0.01", "C 0.00 -4.20 0.05", "C -1.26 -2.08 0.10", "C 0.00 -2.78 0.07"], "landing_from_above": ["Fe 0.00 0.01 1.50", "N 1.39 -0.80 0.57", "C -1.21 2.18 0.26", "N 0.00 1.60 0.55", "C -1.23 3.56 0.02", "C 1.28 -2.13 0.29", "C 2.47 -2.85 0.05", "C 2.49 -0.04 0.27", "C 3.70 -0.72 0.04", "C 1.21 2.18 0.26", "C 2.42 1.40 0.23", "C 0.00 4.27 -0.03", "C 1.23 3.57 0.02", "C 3.70 -2.14 0.00", "C 3.66 2.11 0.05", "C -3.70 -0.72 0.04", "C -3.70 -2.14 0.00", "C -2.47 -2.85 0.06", "C -2.49 -0.04 0.28", "N -1.39 -0.80 0.57", "C -3.66 2.11 0.05", "C -2.42 1.40 0.23", "C 0.00 -4.22 0.09", "C -1.28 -2.13 0.29", "C 0.00 -2.80 0.26"], "top_of_the_path": ["Fe -0.13 0.06 0.01", "N 1.40 -0.81 -0.02", "C -1.22 2.20 -0.21", "N -0.03 1.67 -0.68", "C -1.23 3.59 -0.06", "C 1.30 -2.15 0.19", "C 2.49 -2.87 0.14", "C 2.51 -0.05 -0.21", "C 3.73 -0.73 -0.14", "C 1.21 2.20 -0.44", "C 2.42 1.40 -0.35", "C 0.00 4.29 -0.13", "C 1.24 3.59 -0.23", "C 3.71 -2.14 0.00", "C 3.66 2.11 -0.27", "C -3.73 -0.73 0.07", "C -3.71 -2.14 0.13", "C -2.49 -2.87 0.23", "C -2.51 -0.04 0.24", "N -1.47 -0.81 0.72", "C -3.66 2.12 0.01", "C -2.42 1.40 0.01", "C 0.00 -4.23 0.26", "C -1.30 -2.15 0.44", "C 0.00 -2.80 0.34"]}, "run_times": ["relaxation with r²SCAN+rVV10 in our DFT code (2 atoms): 4 s on 8 vCPUs (AMD EPYC).", "starting structures, relaxed by the learned potential PET-MAD-S 1.6 (71 atoms): 63 s on 4 vCPUs (AMD EPYC).", "r²SCAN+rVV10 relaxations in our DFT code, with searches for lower electronic states, 8 runs (71 to 72 atoms): 146 to 477 s each on 16 vCPUs (AMD EPYC).", "a search for resting places and paths, by the learned potential PET-MAD-S 1.6 (72 atoms): 322 s on 8 vCPUs (AMD EPYC).", "r²SCAN+rVV10 climbing elastic band in our DFT code, with a search for lower electronic states at its top, 2 runs (72 atoms): 1,027 to 1,074 s each on 16 vCPUs (AMD EPYC).", "single points in our DFT code, with searches for lower electronic states, by r²SCAN+rVV10, rev-vdW-DF2, RPBE, 4 runs (1 to 72 atoms): 305 to 1,001 s each on 16 vCPUs (AMD EPYC).", "HSE06+rVV10 single point in our DFT code, started from r²SCAN+rVV10's, with searches for lower electronic states, 4 runs (1 to 72 atoms): 28 to 59 s each on one H200.", "single points in our DFT code, with searches for lower electronic states, by r²SCAN+rVV10 (71 atoms): 165 s on 16 vCPUs (AMD EPYC).", "r²SCAN+rVV10 relaxation of the solid metal in our DFT code (1 atoms): 9 s on 8 vCPUs (AMD EPYC)."]}